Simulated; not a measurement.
{"formula": "Pd2Au8Sn", "space_group": "C2/m", "property": "orbital make-up of the electronic states", "method": {"name": "r²SCAN, with Löwdin's projections of the states", "program": "our DFT code", "known_error": "In our tests on 61 crystals, our DFT code and VASP agreed within 0.05 eV on a centre and 1 point on a share nine times in ten, but another choice of orbitals often changes a share by 10 to 60% of itself, and typically moves a centre by 0.1 eV, or by 0.3 for an early metal's d and 0.7 for a metal's p."}, "notes": ["Our DFT code projects the states on free atoms' orbitals, made orthogonal by Löwdin's method, and our own script averages over energy, so counts and shares are approximate.", "A shell's centre is the mean energy of the middle 80% of its filled states, over all its element's atoms, and its marks are the means around their 10% and 90% points. Its count includes its share of the bonds, so a formally empty shell has one too.", "Energies are from the Fermi level, and states are counted down to −12 eV, or −17 for Sn 5s and Sn 5p. A shell may have gaps between its marks, so its centre is a mean and needn't be a level. Weight in a distant band can pull a mark far out, and the centre too.", "Densities of states are of both spins, and are converged to about 5%, except beside narrow peaks and in dips. Those at the Fermi level are averaged over about 0.1 eV, so beside a steep edge they take in its tail.", "These states are calculated without spin–orbit coupling, which would split Au 5d and Sn 5p."], "caution": "Some of these results are doubtful; see the notes after them.", "values": {"filled_shells": {"Pd 4d": {"electrons_per_atom": 9.5, "centre_eV": -2.18, "lower_mark_eV": -4.9, "upper_mark_eV": -0.9}, "Au 5d": {"electrons_per_atom": 9.7, "centre_eV": -4.43, "lower_mark_eV": -6.2, "upper_mark_eV": -2.3}, "Sn 5s": {"electrons_per_atom": 1.7, "centre_eV": -7.49, "lower_mark_eV": -10.3, "upper_mark_eV": -1.1}, "Sn 5p": {"electrons_per_atom": 2.8, "centre_eV": -4.55, "lower_mark_eV": -7.5, "upper_mark_eV": -0.6}}, "states_at_the_fermi_level_per_eV_per_atom": 0.34, "mean_states_per_eV_per_atom_in_ranges_from_the_fermi_level": {"−1.5 to 0 eV": 0.71, "−0.3 to 0 eV": 0.37, "0 to 0.3 eV": 0.33, "0 to 1.5 eV": 0.3}, "shares_at_the_fermi_level_percent": {"Au 5d": 22, "Pd 4d": 21, "Sn 5p": 12, "Sn 5s": 4, "the rest": 41}, "states_at_the_fermi_level_per_eV_per_atom_of_its_element": {"Pd 4d": 0.4, "Au 5d": 0.1, "Sn 5s": 0.16, "Sn 5p": 0.45}}, "structure": {"cell": {"a": 14.72, "b": 4.162, "c": 6.541, "beta": 106.49}, "sites": [["Pd", "4i", 0.2727, 0, 0.3628], ["Au", "4i", 0.0957, 0, 0.4571], ["Au", "4i", 0.1835, 0, 0.9099], ["Au", "4i", 0.3591, 0, 0.8069], ["Au", "4i", 0.4515, 0, 0.2767], ["Sn", "2a", 0, 0, 0]], "relaxed_in": "r²SCAN", "starting_structure": "a calculated one from the Alexandria database"}, "ground_state": {"method": "r²SCAN", "program": "our DFT code", "energy_above_hull_meV_per_atom": 87, "magnetic_order": "none"}, "notes_on_the_results": {"notes": ["Within 1.5 eV of the Fermi level the density of states, per eV and atom and averaged over about 0.1 eV, is highest (1.43) at −1.30 eV. Within 1.5 eV of the Fermi level it is lowest (0.28) at +0.60 eV.", "The rest of the states lies in shells that aren't named, such as most elements' outer s, or in no orbital, as between the atoms. At the Fermi level it is so large that the named shells are a poor description. Most metals' empty p shells aren't projected on, so their neighbours' counts and shares take in part of that weight."]}, "run_times": {"this_property": ["Our DFT code, r²SCAN single point with density of states (11 atoms, 486 k-points, 3,179-point k-mesh for the density of states): 2.0 min on 16 vCPUs (Intel Xeon)."]}}